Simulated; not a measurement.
{"material": "Y on β-Ga₂O₃(001)", "family": "contacts to zinc oxide and gallium oxide", "design": {"semiconductor": "beta-Ga2O3", "face": "(001)", "contact": "Y"}, "name": "Y on β-Ga₂O₃(001)", "semiconductor": "beta-Ga2O3", "semiconductor_face": "(001)", "contact": "Y", "contact_structure": "hcp", "contact_space_group": "P6_3/mmc", "spin": "none, so any magnetic order is left out", "terminating_element": null, "segregated_element": null, "method": "Periodic cells of alternating semiconductor and contact, each with two interfaces and its own orientation of the contact, which takes the strain. The learned potential PET-MAD chose each cell's endings and arrangement. The DFT code then relaxed all but the semiconductor's middle in r²SCAN (PAW, 480 eV). A barrier joins r²SCAN's Fermi level to the bulk's HSE06 band edges through the electrostatic potential in that middle. It and the interface energy are means of the cell's two interfaces. The interface energy is against the bulk semiconductor and the strained contact, whose strain energy is the learned potential's, at the chemical potentials given, which are in the middle of any range that is left free, and against the pure element for any added atoms. That with no reservoir has each cell at the potentials that favour it least, of those that the two crystals allow. A relaxation has settled once its forces are under 0.12 eV/Å and the next step promises under 0.03 eV, or once they are under 0.35 eV/Å and two steps have gained under 0.03 eV.", "check_against_measurements": {"summary": "This method failed its comparison with measurements on such contacts. Against published electron barriers of 28 contacts on ZnO and β-Ga₂O₃, it was 0.57 eV off (root mean square), and 0.28 eV too low on average. The difference between two contacts was 0.75 eV off, which is worse than the 0.25 eV of predicting none, as it makes barriers vary with the metal far more than measured ones do. Compounds and interface energies are unchecked. That comparison came before the search was made to favour stoichiometric faces, and a rerun of most of its cases was still worse than predicting none. The calculated gaps of ZnO and β-Ga₂O₃ are only 2.50 and 4.19 eV, against a measured 3.35 (as quoted in Allen's thesis, University of Canterbury, 2008) and 4.88 (as quoted by Mock et al., Physical Review B 96, 245205, 2017), so hole barriers are probably too low. So these values are this method's, and aren't known to be a real contact's.", "properties": {}}, "notes": ["every interface is clean and at 0 K; the search lets the outer 3 to 4 Å of each crystal mix, which for a reactive metal can take up most or all of the contact, as that may be only 11 Å thick", "the search is short and can miss the lowest arrangement, and the barriers have no image lowering or band bending", "the k-mesh is shifted to leave out the zone's centre, so states at a band's very edge aren't sampled; a negative barrier means that the Fermi level lies in the band, and its size is rough", "in choosing the cells, any more or less O than a stoichiometric face has was priced at whichever end of the semiconductor's range of chemical potentials favours it least"], "caution": "Some of these results are doubtful; see the notes after them.", "electron_barrier_eV": -0.04, "hole_barrier_eV": 4.23, "hse06_band_gap_eV": 4.19, "interface_energy_J_per_m2": -6.4, "interface_energy_with_no_reservoir_J_per_m2": -4.71, "values_are": "means over the cells", "cells_without_a_result": 0, "barrier_standard_error_eV": 0.27, "barrier_standard_error_is": "from the 0.27 eV by which such a contact's cells usually scatter", "chemical_potentials_against_the_elements_eV": {"Ga": -2.61, "O": -1.74, "Y": 0.0}, "cells": [{"contact_face": "(0001)", "contact_strains_percent": [-4.8, -4.9], "area_angstrom2": 74.5, "formula": "Ga64O105Y36", "electron_barrier_eV": -0.04, "hole_barrier_eV": 4.23, "interface_energy_J_per_m2": -6.4, "rough_electron_barriers_at_the_semiconductors_upper_and_lower_faces_from_the_field_in_its_middle_eV": [0.04, -0.13], "k_mesh": [4, 2, 1], "largest_force_eV_per_angstrom": 0.14, "relaxation_settled": true, "thickest_mixed_layer_angstrom": 5.2, "contact_atoms": 36, "contact_atoms_over_3.6_angstrom_from_the_semiconductors": 8, "structure_from_the_learned_potential": {"lattice_angstrom": [[6.077, 0.0, 0.0], [3.038, 12.256, 0.0], [2.378, 5.663, 38.801]], "species": ["Y", "Y", "Y", "Y", "Y", "Y", "Y", "O", "O", "O", "O", "O", "O", "Y", "Y", "Y", "Y", "Y", "Y", "Y", "O", "O", "O", "O", "Ga", "Ga", "Ga", "Ga", "O", "O", "Ga", "Ga", "Ga", "Ga", "O", "O", "O", "O", "O", "O", "O", "O", "Ga", "Ga", "Ga", "Ga", "O", "O", "O", "O", "Ga", "Ga", "Ga", "Ga", "O", "O", "O", "O", "O", "O", "O", "O", "Ga", "Ga", "Ga", "Ga", "O", "O", "O", "O", "Ga", "Ga", "Ga", "Ga", "O", "O", "O", "O", "O", "O", "O", "O", "Ga", "Ga", "Ga", "Ga", "O", "O", "O", "O", "Ga", "Ga", "Ga", "Ga", "O", "O", "O", "O", "O", "O", "O", "O", "Ga", "Ga", "Ga", "Ga", "O", "O", "O", "O", "Ga", "Ga", "Ga", "Ga", "O", "O", "O", "O", "O", "O", "O", "O", "Ga", "Ga", "Ga", "Ga", "O", "O", "O", "O", "Ga", "Ga", "Ga", "Ga", "O", "O", "O", "O", "O", "O", "O", "O", "Ga", "Ga", "Ga", "Ga", "O", "O", "O", "O", "Ga", "Ga", "Ga", "Ga", "O", "O", "O", "O", "O", "O", "O", "O", "Ga", "Ga", "Ga", "Ga", "Ga", "O", "Ga", "O", "Ga", "Y", "O", "O", "O", "Ga", "Y", "Y", "Y", "O", "O", "O", "Y", "O", "Y", "Y", "O", "Y", "Y", "O", "O", "Y", "O", "Y", "Y", "Y", "Y", "Y", "Y", "Y", "Y", "Y", "Y", "Y", "Y"], "cartesian_positions_angstrom": [[6.141, 11.514, -16.163], [3.01, 9.923, -15.956], [6.028, 8.046, -15.848], [2.932, 6.275, -15.744], [5.943, 4.438, -15.679], [2.912, 2.722, -15.568], [5.96, 1.063, -15.553], [2.884, 9.553, -13.781], [6.059, 7.964, -13.612], [5.82, 4.391, -13.464], [3.069, 6.481, -13.5], [5.963, 1.274, -13.385], [2.989, 2.767, -13.33], [4.915, 9.814, -13.004], [1.891, 4.658, -12.832], [8.157, 11.459, -12.734], [5.079, 6.238, -12.518], [7.952, 8.049, -12.368], [1.855, 1.168, -12.189], [4.806, 2.567, -12.016], [4.123, 11.496, -11.978], [7.08, 6.246, -11.394], [3.852, 0.332, -11.373], [6.263, 1.663, -10.5], [4.122, 4.813, -10.385], [6.266, 9.598, -10.415], [1.313, 3.439, -10.304], [3.205, 9.581, -10.339], [2.794, 2.209, -10.228], [7.716, 8.331, -9.965], [4.47, 7.237, -9.546], [3.201, 0.535, -9.493], [7.501, 6.546, -9.462], [6.166, 0.484, -9.167], [6.185, 10.892, -8.939], [3.106, 10.872, -8.881], [1.455, 4.701, -8.85], [4.485, 4.442, -8.636], [5.997, 6.771, -8.231], [2.999, 6.757, -8.169], [4.59, 0.686, -8.155], [1.637, 0.602, -8.113], [6.015, 4.815, -7.469], [3.038, 4.847, -7.412], [7.601, 10.905, -7.43], [4.604, 10.909, -7.437], [6.126, 2.858, -7.267], [4.556, 8.996, -7.293], [7.582, 9.025, -7.204], [3.003, 2.92, -7.126], [6.075, 8.038, -6.819], [3.019, 8.058, -6.809], [4.558, 2.055, -6.787], [1.538, 1.941, -6.743], [6.093, 11.283, -6.304], [4.561, 5.228, -6.251], [3.055, 11.282, -6.318], [1.483, 5.201, -6.3], [3.039, 7.629, -5.055], [1.515, 1.425, -5.023], [6.072, 7.624, -5.06], [4.564, 1.481, -5.066], [6.076, 10.878, -4.484], [4.557, 4.751, -4.484], [3.038, 10.878, -4.484], [1.519, 4.751, -4.484], [3.038, 3.757, -4.196], [4.557, 9.885, -4.196], [6.076, 3.757, -4.196], [7.596, 9.885, -4.196], [3.038, 1.848, -3.866], [4.557, 7.976, -3.866], [6.076, 1.848, -3.866], [7.596, 7.976, -3.866], [6.076, 12.213, -3.178], [4.557, 6.085, -3.178], [3.038, 12.213, -3.178], [1.519, 6.085, -3.178], [3.038, 8.141, -2.462], [1.519, 2.013, -2.462], [6.076, 8.141, -2.462], [4.557, 2.013, -2.462], [3.038, 6.251, -1.775], [1.519, 0.123, -1.775], [6.076, 6.251, -1.775], [4.557, 0.123, -1.775], [3.038, 4.341, -1.445], [4.557, 10.469, -1.445], [6.076, 4.341, -1.445], [7.596, 10.469, -1.445], [3.038, 9.476, -1.156], [1.519, 3.348, -1.156], [6.076, 9.476, -1.156], [4.557, 3.348, -1.156], [3.038, 0.476, -0.616], [4.557, 6.604, -0.616], [6.076, 0.476, -0.616], [7.596, 6.604, -0.616], [3.038, 9.008, 0.616], [1.519, 2.88, 0.616], [6.076, 9.008, 0.616], [4.557, 2.88, 0.616], [3.038, 0.008, 1.156], [4.557, 6.136, 1.156], [6.076, 0.008, 1.156], [7.596, 6.136, 1.156], [3.038, 5.143, 1.445], [4.557, 11.271, 1.445], [6.076, 5.143, 1.445], [7.596, 11.271, 1.445], [3.038, 3.233, 1.775], [4.557, 9.361, 1.775], [6.076, 3.233, 1.775], [7.596, 9.361, 1.775], [3.038, 1.343, 2.462], [4.557, 7.471, 2.462], [6.076, 1.343, 2.462], [7.596, 7.471, 2.462], [3.038, 9.527, 3.178], [1.519, 3.399, 3.178], [6.076, 9.527, 3.178], [4.557, 3.399, 3.178], [3.038, 7.636, 3.866], [1.519, 1.509, 3.866], [6.076, 7.636, 3.866], [4.557, 1.509, 3.866], [3.038, 5.727, 4.196], [4.557, 11.855, 4.196], [6.076, 5.727, 4.196], [7.596, 11.855, 4.196], [3.038, 10.861, 4.484], [1.519, 4.734, 4.484], [6.076, 10.861, 4.484], [4.557, 4.734, 4.484], [3.042, 1.872, 5.056], [4.554, 7.983, 5.062], [6.077, 1.87, 5.054], [7.598, 7.99, 5.036], [3.025, 10.437, 6.283], [1.538, 4.297, 6.27], [6.051, 10.445, 6.281], [4.583, 4.308, 6.281], [7.584, 7.525, 6.777], [3.054, 1.374, 6.803], [6.091, 1.388, 6.807], [4.549, 7.542, 6.819], [1.528, 0.436, 7.199], [4.572, 0.446, 7.239], [6.072, 6.585, 7.236], [3.028, 6.586, 7.277], [3.069, 4.625, 7.404], [7.576, 10.787, 7.426], [4.528, 10.787, 7.442], [6.127, 4.652, 7.442], [7.508, 8.887, 8.045], [3.106, 2.719, 8.139], [6.138, 2.704, 8.153], [4.504, 8.887, 8.145], [1.626, 4.79, 8.802], [6.062, 10.923, 8.848], [4.716, 4.787, 8.829], [2.979, 10.89, 8.884], [4.607, 2.954, 9.425], [6.011, 8.954, 9.434], [1.589, 2.863, 9.472], [2.884, 9.0, 9.496], [2.206, 6.281, 9.98], [1.573, 1.053, 10.046], [4.786, 6.355, 10.022], [4.406, 1.123, 10.278], [6.019, 12.108, 10.33], [3.059, 12.051, 10.725], [2.992, 3.453, 10.791], [6.026, 3.154, 10.798], [5.609, 5.985, 11.774], [5.548, 10.556, 12.255], [6.951, 7.761, 12.101], [1.195, 4.279, 12.169], [4.278, 2.364, 12.277], [5.638, 0.604, 12.954], [2.123, 6.202, 13.348], [2.377, 2.761, 13.377], [4.291, 5.815, 13.502], [5.415, 3.848, 13.553], [7.724, 11.253, 14.123], [1.454, 0.958, 14.044], [5.704, 7.349, 14.193], [4.761, 9.244, 14.772], [1.496, 6.833, 15.377], [3.309, 7.993, 16.017], [3.854, 5.072, 15.737], [5.674, 3.753, 15.706], [0.938, 1.992, 15.918], [2.653, 3.284, 16.764], [8.392, 9.641, 17.291], [4.428, 6.604, 17.302], [5.556, 11.659, 17.246], [5.575, 0.898, 17.283], [1.424, 1.451, 20.092], [7.4, 11.781, 20.218], [4.255, 10.065, 20.152], [1.166, 5.061, 19.282], [4.414, 3.147, 19.752], [7.097, 8.272, 20.175], [4.037, 6.563, 20.464]]}, "structure_relaxed_in_r2scan": {"lattice_angstrom": [[6.077, 0.0, 0.0], [3.038, 12.256, 0.0], [2.728, 5.873, 38.736]], "species": ["Y", "Y", "Y", "Y", "Y", "Y", "Y", "O", "O", "O", "O", "O", "O", "Y", "Y", "Y", "Y", "Y", "Y", "Y", "O", "O", "O", "O", "Ga", "Ga", "Ga", "Ga", "O", "O", "Ga", "Ga", "Ga", "Ga", "O", "O", "O", "O", "O", "O", "O", "O", "Ga", "Ga", "Ga", "Ga", "O", "O", "O", "O", "Ga", "Ga", "Ga", "Ga", "O", "O", "O", "O", "O", "O", "O", "O", "Ga", "Ga", "Ga", "Ga", "O", "O", "O", "O", "Ga", "Ga", "Ga", "Ga", "O", "O", "O", "O", "O", "O", "O", "O", "Ga", "Ga", "Ga", "Ga", "O", "O", "O", "O", "Ga", "Ga", "Ga", "Ga", "O", "O", "O", "O", "O", "O", "O", "O", "Ga", "Ga", "Ga", "Ga", "O", "O", "O", "O", "Ga", "Ga", "Ga", "Ga", "O", "O", "O", "O", "O", "O", "O", "O", "Ga", "Ga", "Ga", "Ga", "O", "O", "O", "O", "Ga", "Ga", "Ga", "Ga", "O", "O", "O", "O", "O", "O", "O", "O", "Ga", "Ga", "Ga", "Ga", "O", "O", "O", "O", "Ga", "Ga", "Ga", "Ga", "O", "O", "O", "O", "O", "O", "O", "O", "Ga", "Ga", "Ga", "Ga", "Ga", "O", "Ga", "O", "Ga", "Y", "O", "O", "O", "Ga", "Y", "Y", "Y", "O", "O", "O", "Y", "O", "Y", "Y", "O", "Y", "Y", "O", "O", "Y", "O", "Y", "Y", "Y", "Y", "Y", "Y", "Y", "Y", "Y", "Y", "Y", "Y"], "cartesian_positions_angstrom": [[6.114, 11.689, -16.341], [2.841, 10.028, -16.007], [5.842, 8.137, -15.885], [2.742, 6.357, -15.787], [5.814, 4.44, -15.669], [2.833, 2.74, -15.421], [5.952, 1.157, -15.4], [2.722, 9.802, -13.838], [5.844, 8.236, -13.685], [5.681, 4.381, -13.487], [2.887, 6.59, -13.604], [5.81, 1.373, -13.252], [2.89, 2.833, -13.227], [4.742, 10.036, -12.995], [1.75, 4.762, -12.814], [8.003, 11.618, -12.687], [4.963, 6.322, -12.774], [7.794, 8.162, -12.515], [1.737, 1.248, -12.113], [4.692, 2.725, -11.836], [3.897, 11.6, -11.71], [6.83, 6.407, -11.748], [3.745, 0.327, -11.227], [6.174, 1.773, -10.385], [3.834, 5.184, -10.437], [6.219, 9.629, -10.348], [1.309, 3.523, -10.262], [3.352, 9.413, -10.366], [2.783, 2.29, -10.191], [7.705, 8.375, -10.014], [4.688, 7.298, -9.468], [3.165, 0.618, -9.415], [7.883, 6.483, -9.632], [6.137, 0.399, -9.251], [6.158, 10.912, -8.868], [3.098, 10.811, -8.896], [1.367, 4.618, -8.724], [4.404, 4.556, -8.725], [6.075, 6.786, -8.181], [3.053, 6.791, -8.022], [4.597, 0.656, -8.13], [1.59, 0.614, -8.13], [5.963, 4.868, -7.53], [3.007, 4.862, -7.418], [7.599, 10.928, -7.424], [4.613, 10.927, -7.438], [6.066, 2.889, -7.176], [4.592, 9.047, -7.148], [7.599, 9.074, -7.109], [3.003, 2.907, -7.099], [6.113, 8.03, -6.814], [3.041, 8.1, -6.767], [4.539, 2.022, -6.775], [1.498, 1.975, -6.767], [6.096, 11.342, -6.272], [4.548, 5.202, -6.24], [3.061, 11.314, -6.299], [1.475, 5.198, -6.258], [3.041, 7.652, -5.004], [1.511, 1.461, -5.019], [6.079, 7.638, -5.028], [4.558, 1.476, -5.029], [6.076, 10.878, -4.484], [4.557, 4.751, -4.484], [3.038, 10.878, -4.484], [1.519, 4.751, -4.484], [3.038, 3.757, -4.196], [4.557, 9.885, -4.196], [6.076, 3.757, -4.196], [7.596, 9.885, -4.196], [3.038, 1.848, -3.866], [4.557, 7.976, -3.866], [6.076, 1.848, -3.866], [7.596, 7.976, -3.866], [6.076, 12.213, -3.178], [4.557, 6.085, -3.178], [3.038, 12.213, -3.178], [1.519, 6.085, -3.178], [3.038, 8.141, -2.462], [1.519, 2.013, -2.462], [6.076, 8.141, -2.462], [4.557, 2.013, -2.462], [3.038, 6.251, -1.775], [1.519, 0.123, -1.775], [6.076, 6.251, -1.775], [4.557, 0.123, -1.775], [3.038, 4.341, -1.445], [4.557, 10.469, -1.445], [6.076, 4.341, -1.445], [7.596, 10.469, -1.445], [3.038, 9.476, -1.156], [1.519, 3.348, -1.156], [6.076, 9.476, -1.156], [4.557, 3.348, -1.156], [3.038, 0.476, -0.616], [4.557, 6.604, -0.616], [6.076, 0.476, -0.616], [7.596, 6.604, -0.616], [3.038, 9.008, 0.616], [1.519, 2.88, 0.616], [6.076, 9.008, 0.616], [4.557, 2.88, 0.616], [3.038, 0.008, 1.156], [4.557, 6.136, 1.156], [6.076, 0.008, 1.156], [7.596, 6.136, 1.156], [3.038, 5.143, 1.445], [4.557, 11.271, 1.445], [6.076, 5.143, 1.445], [7.596, 11.271, 1.445], [3.038, 3.233, 1.775], [4.557, 9.361, 1.775], [6.076, 3.233, 1.775], [7.596, 9.361, 1.775], [3.038, 1.343, 2.462], [4.557, 7.471, 2.462], [6.076, 1.343, 2.462], [7.596, 7.471, 2.462], [3.038, 9.527, 3.178], [1.519, 3.399, 3.178], [6.076, 9.527, 3.178], [4.557, 3.399, 3.178], [3.038, 7.636, 3.866], [1.519, 1.509, 3.866], [6.076, 7.636, 3.866], [4.557, 1.509, 3.866], [3.038, 5.727, 4.196], [4.557, 11.855, 4.196], [6.076, 5.727, 4.196], [7.596, 11.855, 4.196], [3.038, 10.861, 4.484], [1.519, 4.734, 4.484], [6.076, 10.861, 4.484], [4.557, 4.734, 4.484], [3.04, 1.856, 5.033], [4.552, 7.96, 5.038], [6.076, 1.859, 5.027], [7.599, 7.966, 5.017], [3.019, 10.417, 6.252], [1.55, 4.272, 6.254], [6.044, 10.403, 6.241], [4.587, 4.273, 6.257], [7.586, 7.515, 6.783], [3.047, 1.372, 6.806], [6.086, 1.385, 6.802], [4.55, 7.532, 6.822], [1.521, 0.417, 7.115], [4.569, 0.425, 7.149], [6.072, 6.545, 7.145], [3.03, 6.557, 7.227], [3.089, 4.596, 7.422], [7.56, 10.759, 7.421], [4.522, 10.766, 7.444], [6.137, 4.624, 7.45], [7.512, 8.867, 8.032], [3.105, 2.691, 8.145], [6.144, 2.693, 8.133], [4.484, 8.878, 8.111], [1.648, 4.769, 8.788], [6.048, 10.95, 8.748], [4.708, 4.766, 8.799], [2.967, 10.888, 8.817], [4.617, 2.946, 9.454], [5.965, 8.913, 9.474], [1.58, 2.835, 9.502], [2.842, 8.99, 9.498], [2.252, 6.239, 9.982], [1.544, 1.019, 10.032], [4.819, 6.388, 10.04], [4.439, 1.125, 10.252], [6.036, 12.111, 10.267], [3.042, 11.967, 10.723], [3.004, 3.394, 10.824], [6.071, 3.154, 10.782], [5.687, 5.946, 11.737], [5.634, 10.495, 12.08], [6.995, 7.778, 11.983], [1.248, 4.299, 12.186], [4.339, 2.328, 12.33], [5.65, 0.522, 12.89], [2.172, 6.199, 13.291], [2.467, 2.843, 13.55], [4.341, 5.763, 13.45], [5.523, 3.806, 13.519], [7.626, 11.298, 14.161], [1.482, 0.907, 13.943], [5.665, 7.38, 14.108], [4.714, 9.282, 14.64], [1.482, 6.994, 15.203], [3.34, 8.014, 15.973], [4.06, 5.055, 15.59], [5.913, 3.74, 15.688], [1.023, 1.805, 15.865], [2.87, 3.202, 16.208], [8.314, 9.579, 17.223], [4.429, 6.58, 17.178], [5.474, 11.727, 17.062], [5.506, 0.879, 17.178], [1.499, 1.588, 19.966], [7.494, 11.897, 20.128], [4.342, 10.167, 19.986], [1.232, 5.131, 18.958], [4.46, 3.282, 19.526], [7.08, 8.3, 20.262], [3.896, 6.672, 20.414]]}}], "notes_on_the_results": {"notes": ["in cell 1 one or more of the contact's atoms have at least four O neighbours, as in their oxide, which the mixed layer's thickness can miss; the barrier is that of this reacted interface", "in cell 1 the two interfaces together hold much more O than the semiconductor's formula gives, as the search could add and remove atoms; a real contact with less O to draw on could have another barrier", "at electron barriers under 0.31 eV the Fermi level is inside r²SCAN's own conduction band, whose electrons may hold the barrier up", "in its cell the two crystals have mixed, so the interface isn't abrupt: the barrier there is that of the mixed layer found, and not of the contact's own crystal and face, and the interface energy includes the heat of that reaction, as far as this thin cell and short search let it go", "the search could add or remove atoms at the chemical potentials given, as if from a reservoir, and the interface energy includes what that gained; had the two crystals been their only source, with pure elements left over, the same cells would give −4.71 J/m², or less if those elements reacted in turn", "the valence edge is the highest level on the k-mesh, without spin–orbit coupling, so the gap and the hole barrier may be a little over this method's converged values"]}, "run_times": ["structure search with the learned potential PET-MAD (205 atoms): 1,247 s on 16 vCPUs (AMD EPYC).", "r²SCAN relaxation (205 atoms): 1,274 s on 16 vCPUs (AMD EPYC).", "r²SCAN single point (205 atoms): 712 s on 16 vCPUs (AMD EPYC)."]}